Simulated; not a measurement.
{"formula": "C21H19N3O4", "space_group": "P1", "property": "electric field gradients and quadrupole couplings", "method": {"name": "r²SCAN+rVV10", "program": "dft", "known_error": "In our tests on 74 crystals, 83 quadrupole couplings of various elements lay typically 10% from the measured ones, and within 25% four times in five, though small ones can be far off."}, "notes": ["The gradients are for atoms at rest. Vzz is the tensor's principal value of largest size. A coupling is the size of eQVzz/h, for the isotope's tabulated quadrupole moment Q (Stone, IAEA, INDC(NDS)-0833, 2021). A site's number counts its element's sites in the structure's order.", "Our tests had no ²H, and no ¹⁴N in a molecule. Where water or a CH₃, NH₃ or NH₄ group turns, a measured coupling is an average, and can be far smaller.", "The remaining notes are on the crystal's structure and ground state.", "In a crystal of molecules, the gap in r²SCAN+rVV10 was typically 35 to 45% narrower than by G₀W₀ in our tests."], "structure": {"cell": {"a": 5.069, "b": 8.115, "c": 11.326, "alpha": 71.83, "beta": 87.27, "gamma": 76.86}, "sites": [["C", "1a", 0, 0, 0], ["C", "1a", -0.0132, 0.1795, 0.2951], ["C", "1a", 0.0387, 0.8182, 0.0614], ["C", "1a", 0.0246, -0.0023, 0.3522], ["C", "1a", 0.1749, 0.2475, 0.2112], ["C", "1a", 0.2486, 0.8843, 0.3237], ["C", "1a", 0.3257, 0.5003, 0.8358], ["C", "1a", 0.3404, 0.975, 0.7223], ["C", "1a", 0.4087, 0.1324, 0.1894], ["C", "1a", 0.4449, 0.9499, 0.2452], ["C", "1a", 0.4616, 0.5937, 0.4471], ["C", "1a", 0.5028, 0.4115, 0.4662], ["C", "1a", 0.6217, 0.6549, 0.5128], ["C", "1a", 0.6423, 0.9876, 0.8723], ["C", "1a", 0.6735, 0.8072, 0.9355], ["C", "1a", 0.7098, 0.2989, 0.5481], ["C", "1a", 0.8047, 0.0846, 0.9061], ["C", "1a", 0.8222, 0.5301, 0.5924], ["C", "1a", 0.8719, 0.7229, 0.0296], ["C", "1a", 0.885, 0.5317, 0.0962], ["C", "1a", 0.99, 0.5939, 0.6676], ["H", "1a", 0.1261, 0.0759, 0.0251], ["H", "1a", 0.1916, 0.7534, 0.1348], ["H", "1a", 0.1877, 0.3377, 0.7467], ["H", "1a", 0.2108, 0.613, 0.863], ["H", "1a", 0.1967, 0.9109, 0.784], ["H", "1a", 0.2314, 0.0698, 0.6396], ["H", "1a", 0.2986, 0.4814, 0.1218], ["H", "1a", 0.3766, 0.3841, 0.9179], ["H", "1a", 0.3755, 0.3609, 0.4181], ["H", "1a", 0.5138, 0.5335, 0.7943], ["H", "1a", 0.4997, 0.8763, 0.698], ["H", "1a", 0.5599, 0.1854, 0.1277], ["H", "1a", 0.5474, 0.7294, 0.9135], ["H", "1a", 0.6221, 0.8599, 0.2251], ["H", "1a", 0.5902, 0.794, 0.5052], ["H", "1a", 0.7498, 0.156, 0.5649], ["H", "1a", 0.7813, 0.2243, 0.855], ["H", "1a", 0.8098, 0.2692, 0.3141], ["H", "1a", 0.8822, 0.9424, 0.4183], ["O", "1a", 0.2588, 0.7024, 0.3671], ["O", "1a", 0.4596, 0.0785, 0.7779], ["O", "1a", 0.6823, 0.469, 0.1027], ["O", "1a", 0.9604, 0.7537, 0.6551], ["N", "1a", 0.13, 0.4316, 0.1477], ["N", "1a", 0.1617, 0.4635, 0.7506], ["N", "1a", 0.87, 0.3551, 0.61]], "relaxed_in": "r²SCAN+rVV10", "starting_structure": "a measured one from the Crystallography Open Database"}, "values": {"sites": {"C1": {"Vzz_1e21_V_per_m2": 3.08, "asymmetry": 0.02}, "C2": {"Vzz_1e21_V_per_m2": 2.73, "asymmetry": 0.15}, "C3": {"Vzz_1e21_V_per_m2": 2.51, "asymmetry": 0.12}, "C4": {"Vzz_1e21_V_per_m2": 2.65, "asymmetry": 0.14}, "C5": {"Vzz_1e21_V_per_m2": -2.82, "asymmetry": 0.03}, "C6": {"Vzz_1e21_V_per_m2": -3.58, "asymmetry": 0.79}, "C7": {"Vzz_1e21_V_per_m2": 2.95, "asymmetry": 0.18}, "C8": {"Vzz_1e21_V_per_m2": 4.97, "asymmetry": 0.05}, "C9": {"Vzz_1e21_V_per_m2": 2.64, "asymmetry": 0.16}, "C10": {"Vzz_1e21_V_per_m2": 2.41, "asymmetry": 0.12}, "C11": {"Vzz_1e21_V_per_m2": -4.02, "asymmetry": 0.06}, "C12": {"Vzz_1e21_V_per_m2": 2.09, "asymmetry": 0.32}, "C13": {"Vzz_1e21_V_per_m2": 2.24, "asymmetry": 0.22}, "C14": {"Vzz_1e21_V_per_m2": -3.52, "asymmetry": 0.07}, "C15": {"Vzz_1e21_V_per_m2": 2.22, "asymmetry": 0.12}, "C16": {"Vzz_1e21_V_per_m2": 3.11, "asymmetry": 0.56}, "C17": {"Vzz_1e21_V_per_m2": 2.5, "asymmetry": 0.25}, "C18": {"Vzz_1e21_V_per_m2": 2.51, "asymmetry": 0.43}, "C19": {"Vzz_1e21_V_per_m2": 2.19, "asymmetry": 0.63}, "C20": {"Vzz_1e21_V_per_m2": 3.41, "asymmetry": 0.56}, "C21": {"Vzz_1e21_V_per_m2": 3.25, "asymmetry": 0.38}, "H1": {"Vzz_1e21_V_per_m2": 2.87, "asymmetry": 0.06, "isotope": "2H", "quadrupole_coupling_size_MHz": 0.199, "highest_NQR_line_MHz": 0.152}, "H2": {"Vzz_1e21_V_per_m2": 2.88, "asymmetry": 0.08, "isotope": "2H", "quadrupole_coupling_size_MHz": 0.199, "highest_NQR_line_MHz": 0.154}, "H3": {"Vzz_1e21_V_per_m2": 3.39, "asymmetry": 0.16, "isotope": "2H", "quadrupole_coupling_size_MHz": 0.234, "highest_NQR_line_MHz": 0.185}, "H4": {"Vzz_1e21_V_per_m2": 2.75, "asymmetry": 0.07, "isotope": "2H", "quadrupole_coupling_size_MHz": 0.19, "highest_NQR_line_MHz": 0.146}, "H5": {"Vzz_1e21_V_per_m2": 2.74, "asymmetry": 0.06, "isotope": "2H", "quadrupole_coupling_size_MHz": 0.19, "highest_NQR_line_MHz": 0.145}, "H6": {"Vzz_1e21_V_per_m2": 2.8, "asymmetry": 0.09, "isotope": "2H", "quadrupole_coupling_size_MHz": 0.193, "highest_NQR_line_MHz": 0.149}, "H7": {"Vzz_1e21_V_per_m2": 3.13, "asymmetry": 0.19, "isotope": "2H", "quadrupole_coupling_size_MHz": 0.216, "highest_NQR_line_MHz": 0.172}, "H8": {"Vzz_1e21_V_per_m2": 2.8, "asymmetry": 0.06, "isotope": "2H", "quadrupole_coupling_size_MHz": 0.194, "highest_NQR_line_MHz": 0.148}, "H9": {"Vzz_1e21_V_per_m2": 2.87, "asymmetry": 0.07, "isotope": "2H", "quadrupole_coupling_size_MHz": 0.198, "highest_NQR_line_MHz": 0.152}, "H10": {"Vzz_1e21_V_per_m2": 2.73, "asymmetry": 0.06, "isotope": "2H", "quadrupole_coupling_size_MHz": 0.188, "highest_NQR_line_MHz": 0.144}, "H11": {"Vzz_1e21_V_per_m2": 2.64, "asymmetry": 0.08, "isotope": "2H", "quadrupole_coupling_size_MHz": 0.183, "highest_NQR_line_MHz": 0.141}, "H12": {"Vzz_1e21_V_per_m2": 2.82, "asymmetry": 0.07, "isotope": "2H", "quadrupole_coupling_size_MHz": 0.195, "highest_NQR_line_MHz": 0.15}, "H13": {"Vzz_1e21_V_per_m2": 2.95, "asymmetry": 0.07, "isotope": "2H", "quadrupole_coupling_size_MHz": 0.204, "highest_NQR_line_MHz": 0.157}, "H14": {"Vzz_1e21_V_per_m2": 2.85, "asymmetry": 0.07, "isotope": "2H", "quadrupole_coupling_size_MHz": 0.197, "highest_NQR_line_MHz": 0.151}, "H15": {"Vzz_1e21_V_per_m2": 2.92, "asymmetry": 0.04, "isotope": "2H", "quadrupole_coupling_size_MHz": 0.202, "highest_NQR_line_MHz": 0.154}, "H16": {"Vzz_1e21_V_per_m2": 2.76, "asymmetry": 0.07, "isotope": "2H", "quadrupole_coupling_size_MHz": 0.191, "highest_NQR_line_MHz": 0.147}, "H17": {"Vzz_1e21_V_per_m2": 2.9, "asymmetry": 0.07, "isotope": "2H", "quadrupole_coupling_size_MHz": 0.2, "highest_NQR_line_MHz": 0.154}, "H18": {"Vzz_1e21_V_per_m2": 2.92, "asymmetry": 0.07, "isotope": "2H", "quadrupole_coupling_size_MHz": 0.202, "highest_NQR_line_MHz": 0.155}, "H19": {"Vzz_1e21_V_per_m2": 2.91, "asymmetry": 0.07, "isotope": "2H", "quadrupole_coupling_size_MHz": 0.201, "highest_NQR_line_MHz": 0.155}, "O1": {"Vzz_1e21_V_per_m2": 17.3, "asymmetry": 0.69, "isotope": "17O", "quadrupole_coupling_size_MHz": 10.7, "highest_NQR_line_MHz": 2.99}, "O2": {"Vzz_1e21_V_per_m2": 17.0, "asymmetry": 0.75, "isotope": "17O", "quadrupole_coupling_size_MHz": 10.5, "highest_NQR_line_MHz": 2.91}, "O3": {"Vzz_1e21_V_per_m2": -15.0, "asymmetry": 0.32, "isotope": "17O", "quadrupole_coupling_size_MHz": 9.27, "highest_NQR_line_MHz": 2.73}, "O4": {"Vzz_1e21_V_per_m2": -14.7, "asymmetry": 0.26, "isotope": "17O", "quadrupole_coupling_size_MHz": 9.08, "highest_NQR_line_MHz": 2.69}, "N1": {"Vzz_1e21_V_per_m2": -7.28, "asymmetry": 0.36, "Vzz_axis": "at 85° to the line to its nearest atom, an H", "isotope": "14N", "quadrupole_coupling_size_MHz": 3.6, "highest_NQR_line_MHz": 3.02}, "N2": {"Vzz_1e21_V_per_m2": -7.3, "asymmetry": 0.37, "Vzz_axis": "at 89° to the line to its nearest atom, an H", "isotope": "14N", "quadrupole_coupling_size_MHz": 3.61, "highest_NQR_line_MHz": 3.04}, "N3": {"Vzz_1e21_V_per_m2": -9.16, "asymmetry": 0.16, "Vzz_axis": "at 58° to its shortest bond (to C)", "isotope": "14N", "quadrupole_coupling_size_MHz": 4.53, "highest_NQR_line_MHz": 3.58}}}, "ground_state": {"method": "r²SCAN+rVV10", "program": "dft", "energy_above_hull_meV_per_atom": 208, "magnetic_order": "none"}, "notes_on_the_results": {"notes": ["By Löwdin's projections, N1's p orbital along the axis of Vzz holds 1.60 electrons, and the two across it 1.24 each on average; N2's p orbital along the axis of Vzz holds 1.60 electrons, and the two across it 1.24 each on average; N3's p orbital along the axis of Vzz holds 1.61 electrons, and the two across it 1.16 each on average. These counts move charge from anions to cations, so they compare only between sites with like neighbours, and to about 0.03 electron. In our tests such counts followed large changes of a gradient, but not always those of about 10%."]}, "run_times": {"this_property": ["r²SCAN+rVV10 single point with electric field gradients (47 atoms, 120 k-points): 40 s on 16 vCPUs (Intel Xeon).", "r²SCAN+rVV10 single point (47 atoms, 120 k-points): 71 s on 16 vCPUs (Intel Xeon).", "Together these used 30 vCPU-minutes."]}}